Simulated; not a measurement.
{"formula": "C9H6N6", "space_group": "P-1", "property": "spin–orbit splittings at the band edges", "method": {"name": "r²SCAN with spin–orbit coupling", "program": "dft", "known_error": "In our tests on 11 semiconductors with no atom heavier than tellurium, r²SCAN's split-off energies were typically 5% under the measured ones (in Carrier and Wei, arXiv:cond-mat/0403409), while its gaps are usually too narrow, and its spin splittings have had only one test against measurement (Sakano et al., arXiv:1205.3005)."}, "notes": ["The bands, and so the gap, were made self-consistent with spin–orbit coupling, with no atom moved.", "The crystal has an inversion, which with time reversal keeps every level twofold, so no band's spins are split.", "Coordinates of k are in the reciprocal axes of the conventional cell.", "The remaining notes are on the crystal's structure and ground state.", "In a crystal of molecules, the gap in r²SCAN+rVV10 was typically 35 to 45% narrower than by G₀W₀ in our tests."], "values": {"r²SCAN_gap_without_the_coupling_eV": 3.56, "r²SCAN_gap_with_the_coupling_eV": 3.56, "valence_top_at": "Γ", "conduction_bottom_at": "near k = (0.08, −0.46, 0.25)", "valence_spin_splitting_meV": 0, "valence_spin_splitting_coefficient_α_eV_Å": 0, "conduction_spin_splitting_meV": 0, "conduction_spin_splitting_coefficient_α_eV_Å": 0}, "structure": {"cell": {"a": 6.991, "b": 8.226, "c": 8.738, "alpha": 100.91, "beta": 112.72, "gamma": 109.93}, "sites": [["C", "2i", 0.0371, 0.321, 0.4606], ["C", "2i", 0.1273, 0.8218, 0.699], ["C", "2i", 0.145, 0.8932, 0.4725], ["C", "2i", 0.1781, 0.9773, 0.2183], ["C", "2i", 0.3242, 0.5949, 0.0382], ["C", "2i", 0.3276, 0.1391, 0.2223], ["C", "2i", 0.3311, 0.579, 0.1929], ["C", "2i", 0.4129, 0.1854, 0.4928], ["C", "2i", 0.4174, 0.1417, 0.7591], ["H", "2i", 0.0431, 0.846, 0.1134], ["H", "2i", 0.1667, 0.4553, 0.4851], ["H", "2i", 0.1798, 0.8382, 0.8364], ["H", "2i", 0.2176, 0.49, 0.9046], ["H", "2i", 0.2423, 0.4671, 0.2253], ["H", "2i", 0.3467, 0.1693, 0.1123], ["N", "2i", 0.0249, 0.2756, 0.6025], ["N", "2i", 0.235, 0.0069, 0.3952], ["N", "2i", 0.2446, 0.9625, 0.6552], ["N", "2i", 0.474, 0.2689, 0.3944], ["N", "2i", 0.4825, 0.7706, 0.0693], ["N", "2i", 0.5002, 0.249, 0.6746]], "relaxed_in": "r²SCAN+rVV10", "starting_structure": "a measured one from the Crystallography Open Database"}, "ground_state": {"method": "r²SCAN+rVV10", "program": "dft", "energy_above_hull_meV_per_atom": 249, "magnetic_order": "none"}, "notes_on_the_results": {"notes": ["Without the coupling, neither edge is a threefold level that lies clear of the other bands, so no split-off energy is given."]}, "run_times": {"this_property": ["r²SCAN single point, 2 runs (42 atoms): 8 s (36 k-points) and 22 s (120 k-points) on 16 vCPUs (AMD EPYC).", "r²SCAN single point with band energies, 3 runs (42 atoms, 36 k-points): from 9 s (bands at 15 k-points) to 13 s (bands at 125 k-points) on 16 vCPUs (AMD EPYC), summing to 33 s.", "r²SCAN+SOC single point with band energies (42 atoms, 36 k-points, with a search for the band edges over many further k-points): 30 s on 16 vCPUs (AMD EPYC).", "Together these used 25 vCPU-minutes."]}}